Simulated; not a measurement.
{"fragment": "Al(CH3CH(CH2)CH3)(iPr-amd)", "formula": "AlC12H26N2", "abbreviations": {"CH3CH(CH2)CH3": "isobutyl, C4H9", "iPr-amd": "N,N'-diisopropylacetamidinate, C8H17N2"}, "face": "NiAl(100)", "about": "Part of a network of reactions for the thermal atomic layer deposition of NiAl on itself. The slab was cut from the crystal at rev-vdW-DF2's lattice (a = 2.881 Å), and is 8.6 Å thick, with its lowest 57% of atoms held and Al outermost. In rev-vdW-DF2 its surface energy is 26% above that of the lowest face that was tried, (110), at chemical potentials midway between those of the film's equilibria with its two neighbouring solids. In rev-vdW-DF2's tests of this slab with Cl, CO and an adatom, a finer k-mesh than the energies' moved an energy of adsorption by up to 0.02 eV (1.4%), a wider cell (where the site was the same) by 0.007 eV (0.4%), and more held layers by 0.03 eV (1.9%), where the percentages are of those energies' mean size.", "method": "Plane-wave PAW DFT. rev-vdW-DF2 made the structures and vibrations, from starts that learned potentials proposed, and r²SCAN+rVV10, optB88-vdW and RPBE are single points on those structures. optB88-vdW is close kin to rev-vdW-DF2, so their agreement shows little, and RPBE has no dispersion, so it binds large fragments too weakly. A star marks what is adsorbed. Each fragment is alone in its cell on a clean face, where a film that grows is crowded and rough. Energies are electronic, with no zero-point energy unless they say so. The slab is Al72Ni54, with its lowest 72 atoms held, in a cell of 1.49 nm² by 27.5 Å, with a dipole correction. Its k-mesh is 2×2 shifted for structures and 3×3 shifted for energies, which are extrapolated from a Gaussian smearing of 0.2 eV. Each energy had a search for lower electronic states. rev-vdW-DF2's also tested for a magnet, and the other methods have spin only where it found one. Free molecules and solids were relaxed in rev-vdW-DF2 too, in cells and meshes of their own, and each method has one cutoff for them and the slab. Atoms count as bonded within 1.22 times the sum of their covalent radii plus 0.1 Å, and hollows of different stacking aren't told apart. Wavenumbers are with the slab held still, so by the reduced mass the stretch of a bond to one of its atoms is too low, by up to about half where that atom is much the lighter.", "search": "The learned potential PET-MAD relaxed 112 starts, which were made by docking it at random sites. It then tried 96 changes to the lowest. Another learned potential relaxed 144 more starts. DFT relaxed 3 of the proposed structures.", "known_errors": ["Against 9 binding energies of H, O and small molecules on Ru, Rh and Ir, derived from measurements, the mean absolute error was 0.33 eV (29% of the mean size) in rev-vdW-DF2, 0.49 (43%) in r²SCAN+rVV10, 0.33 (29%) in optB88-vdW and 0.29 (25%) in RPBE. In rev-vdW-DF2, all of them were too strong. RPBE's error is mostly that of NH₃ and two alkanes, which it binds too weakly or not at all. In rev-vdW-DF2, 7 differences between them of over 0.2 eV (0.61 on average) were 25% off, and 100% had the right sign. So rev-vdW-DF2 missed our pass mark (0.2 eV and 25%, with differences under 50% off and 85% right in sign). Trends between faces are barely tested. No measured case had a halogen, a precursor or a large ligand, or was on Mo or a compound.", "In all 26 whole reactions that were checked against tabulated enthalpies (of metal halides, carbonyls and RuO₄), all four methods put the way from the gaseous precursor to the film too far uphill, by a mean 1.6 to 1.9 eV a molecule (47% to 57% of the mean size). Their spread doesn't show this error, and how it's shared among the steps is unknown.", "A random 75 early fragments were searched again, about three times as hard and from another seed. In rev-vdW-DF2 that found a state over 0.1 eV lower (3% of a mean formation energy) in 6 of them, by at most 0.8 eV. The larger ones among them had had about 50 to 65 starts on PET-MAD, where later ones have 112."], "first_starts_that_became_something_else_on_PET-MAD": {"Al(iPr-amd)* + CH3CH(CH2)CH3*": 4}, "formation_energy_eV": {"reaction": "Al(solid) + 12 CH4(g) + 2 NH3(g) → Al(CH3CH(CH2)CH3)(iPr-amd)* + 14 H2(g)", "rev-vdW-DF2": 5.67, "r²SCAN+rVV10": 6.69, "optB88-vdW": 5.18, "RPBE": 10.46, "range": "5.28 eV, 75% of their mean size (1.51 eV without RPBE)", "signs": "agree"}, "in_rev-vdW-DF2": {"bonded": "Al to 3 Al; C to 1 Al; N to 1 Al (×2)", "bonds_to_the_slab_Å": {"Al1–Al(s)": [2.52, 3.14, 3.15], "C19–Al(s)": [2.07], "N20–Al(s)": [2.01], "N31–Al(s)": [2.01]}, "own_bonds_Å": {"Al1–C2": 2.01, "C2–C5": 1.54, "C5–C7": 1.53, "C5–C11": 1.53, "Al1–C19": 2.52, "C15–C19": 1.52, "Al1–N20": 1.99, "C19–N20": 1.57, "N20–C21": 1.5, "C21–C23": 1.53, "C21–C27": 1.53, "Al1–N31": 1.99, "C19–N31": 1.57, "N31–C32": 1.51, "C32–C34": 1.53, "C32–C38": 1.53}, "bader_charge_e": "not given, as its basins were doubtful", "work_function_eV": {"clean": 4.24, "with_it": 3.56}, "largest_move_of_a_slab_atom_Å": 0.21, "poses_and_their_eV_above_it_on_the_structures_mesh": [["Al to 3 Al; C to 1 Al; N to 1 Al (×2)", 0.0], ["Al to 3 Al; C to 1 Al; N to 1 Al (×2)", 0.05]], "structure_Å": "Al1 0.00 0.00 2.32; C2 0.79 0.08 4.17; H3 0.68 -0.88 4.71; H4 0.21 0.81 4.76; C5 2.28 0.48 4.18; H6 2.45 1.28 3.43; C7 2.72 1.03 5.54; H8 3.78 1.32 5.54; H9 2.12 1.92 5.82; H10 2.57 0.27 6.33; C11 3.16 -0.71 3.77; H12 4.22 -0.42 3.71; H13 2.87 -1.11 2.79; H14 3.07 -1.53 4.51; C15 -3.55 -0.02 3.04; H16 -3.16 -0.05 4.07; H17 -4.19 0.87 2.94; H18 -4.22 -0.88 2.90; C19 -2.49 -0.01 1.95; N20 -1.54 1.23 2.02; C21 -1.70 2.20 3.16; H22 -1.81 1.61 4.08; C23 -0.43 3.06 3.30; H24 0.50 2.47 3.30; H25 -0.37 3.79 2.47; H26 -0.47 3.64 4.23; C27 -2.89 3.17 3.08; H28 -3.84 2.70 2.82; H29 -3.01 3.68 4.05; H30 -2.69 3.97 2.34; N31 -1.52 -1.25 2.03; C32 -1.63 -2.20 3.19; H33 -1.70 -1.59 4.11; C34 -2.82 -3.17 3.18; H35 -3.79 -2.70 3.00; H36 -2.86 -3.70 4.14; H37 -2.67 -3.94 2.40; C38 -0.36 -3.05 3.28; H39 -0.34 -3.80 2.47; H40 -0.33 -3.59 4.23; H41 0.57 -2.46 3.20; Al(s) -1.24 1.90 0.15; Al(s) 0.95 -0.01 -0.01; Al(s) -1.24 -1.93 0.16; Al(s) -3.31 -0.01 0.05"}, "run_times": ["a search for a fragment's poses with the learned potential PET-MAD (167 atoms): 2,370 s on 16 vCPUs (Intel Xeon).", "relaxations with a learned potential, and not DFT (167 atoms): 25 s on one shared H100.", "rev-vdW-DF2 relaxation of a slab, 4 runs (126 to 167 atoms): 69 to 698 s each on 16 vCPUs (AMD EPYC, Intel Xeon).", "rev-vdW-DF2 single point on a slab, with a search for lower electronic states, 3 runs (126 to 167 atoms): 41 to 751 s each on 16 vCPUs (AMD EPYC).", "r²SCAN+rVV10 single point on a slab, with a search for lower electronic states, 2 runs (126 to 167 atoms): 311 to 349 s each on 16 vCPUs (AMD EPYC, Intel Xeon).", "optB88-vdW single point on a slab, with a search for lower electronic states, 2 runs (126 to 167 atoms): 140 to 259 s each on 16 vCPUs (AMD EPYC, Intel Xeon).", "RPBE single point on a slab, with a search for lower electronic states, 2 runs (126 to 167 atoms): 85 to 196 s each on 16 vCPUs (AMD EPYC, Intel Xeon).", "rev-vdW-DF2 force constants of an adsorbate by finite differences in the DFT code, 7 runs (167 atoms): 908 to 1,502 s each on 16 vCPUs (AMD EPYC, Intel Xeon)."]}